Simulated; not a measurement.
{"formula": "TlAlF4", "space_group": "I4/mcm", "property": "phonon spectrum", "method": {"name": "harmonic phonons by finite displacements in r²SCAN", "program": "Our DFT code for the forces and phonopy 4.13 for the interpolation, with our own scripts for the force constants and sums", "known_error": "In our tests of r²SCAN, 11 of 136 crystals with a measured structure had an imaginary mode, and in 7 crystals whose lowest mode was at 20i to 73i cm⁻¹, VASP's lay within 9 cm⁻¹ of it."}, "notes": ["The force constants are from frozen waves at 4 distinct wavevectors, on a superlattice that is at least 10 Å across.", "The LO–TO splitting is from Born charges and ε∞ found by perturbation theory in our DFT code with r²SCAN.", "The optical frequencies at Γ are without the shift of the longitudinal modes.", "The zone's boundary is listed only where a wave doubles the cell.", "The dispersion's lines are in the reciprocal axes of the conventional cell, and run from Γ up to the wave that doubles the primitive cell. A point with * is interpolated, which is least sure for the lowest branches, and can make a real mode imaginary. At ζ = 0 the longitudinal modes have their shift for that direction.", "A negative frequency is an imaginary one.", "Wavevectors q are in the reciprocal axes of the conventional cell.", "The vibrations are calculated without spin–orbit coupling, which can shift them with such heavy atoms.", "The remaining notes are on the crystal's structure and ground state.", "Without spin–orbit coupling, the gap in r²SCAN of a halide of Tl or Pb is typically about 10% too narrow.", "With spin–orbit coupling a gap in r²SCAN is usually too narrow, so it needn't be nearer the real one than the gap without."], "caution": "Some of these results are doubtful; see the notes after them.", "values": {"has_imaginary_modes": true, "most_imaginary_frequency_cm-1": -55, "most_imaginary_at": "Γ", "highest_frequency_cm-1": 762, "optical_frequencies_at_gamma_cm-1": [-55, -55, 18, 36, 36, 61, 61, 73, 141, 196, 196, 228, 228, 237, 237, 244, 288, 332, 332, 335, 335, 361, 394, 407, 451, 521, 530, 530, 595, 595, 639, 644, 656], "highest_longitudinal_frequency_at_gamma_cm-1": 758, "frequencies_at_zone_boundary_cm-1": {"q = (1/2, 1/2, 0)": [-37, 2, 2, 29, 34, 72, 80, 99, 118, 126, 143, 154, 190, 224, 226, 230, 252, 252, 269, 282, 299, 300, 336, 354, 356, 359, 417, 429, 570, 581, 589, 589, 602, 603, 642, 646], "q = (0, 0, 1)": [18, 21, 21, 54, 54, 56, 56, 60, 60, 67, 116, 140, 184, 184, 215, 215, 231, 231, 244, 275, 333, 333, 342, 342, 362, 412, 439, 451, 507, 529, 529, 595, 595, 635, 645, 762], "q = (1/2, 0, 1/2)": [32, 32, 45, 45, 56, 56, 70, 70, 121, 121, 141, 141, 177, 177, 217, 217, 253, 253, 286, 286, 311, 311, 376, 376, 412, 412, 442, 442, 455, 455, 543, 543, 651, 651, 675, 675]}, "dispersion_cm-1": {"(ζ, 0, 0)": {"ζ = 0": [-55, -55, 0, 0, 0, 18, 36, 61, 61, 73, 82, 141, 196, 200, 228, 228, 237, 244, 245, 288, 332, 335, 335, 361, 394, 407, 412, 451, 521, 530, 532, 595, 639, 644, 650, 656], "ζ = 1/2*": [30, 35, 44, 45, 49, 53, 61, 86, 114, 133, 133, 146, 165, 187, 210, 228, 242, 258, 285, 286, 307, 314, 371, 381, 412, 413, 436, 445, 446, 468, 543, 544, 639, 662, 672, 677], "ζ = 1": [18, 21, 21, 54, 54, 56, 56, 60, 60, 67, 116, 140, 184, 184, 215, 215, 231, 231, 244, 275, 333, 333, 342, 342, 362, 412, 439, 451, 507, 529, 529, 595, 595, 635, 645, 762]}, "(ζ, ζ, 0)": {"ζ = 0": [-55, -55, 0, 0, 0, 18, 36, 61, 61, 73, 82, 141, 196, 200, 228, 228, 237, 244, 245, 288, 332, 335, 335, 361, 394, 407, 412, 451, 521, 530, 532, 595, 639, 644, 650, 656], "ζ = 1/4*": [15, 25, 30, 43, 57, 64, 67, 68, 89, 90, 156, 166, 176, 193, 220, 226, 230, 251, 258, 296, 320, 328, 344, 352, 382, 405, 415, 456, 486, 510, 553, 592, 640, 650, 652, 655], "ζ = 1/2": [-37, 2, 2, 29, 34, 72, 80, 99, 118, 126, 143, 154, 190, 224, 226, 230, 252, 252, 269, 282, 299, 300, 336, 354, 356, 359, 417, 429, 570, 581, 589, 589, 602, 603, 642, 646]}, "(0, 0, ζ)": {"ζ = 0": [-55, -55, 0, 0, 0, 18, 36, 36, 61, 61, 119, 141, 196, 196, 228, 228, 237, 237, 244, 288, 332, 332, 335, 335, 361, 407, 407, 451, 521, 530, 530, 595, 595, 644, 656, 758], "ζ = 1/2*": [-19, -19, 18, 18, 18, 45, 45, 46, 61, 61, 118, 141, 192, 192, 220, 220, 235, 235, 244, 280, 332, 332, 338, 338, 361, 409, 423, 451, 514, 530, 530, 595, 595, 644, 647, 760], "ζ = 1": [18, 21, 21, 54, 54, 56, 56, 60, 60, 67, 116, 140, 184, 184, 215, 215, 231, 231, 244, 275, 333, 333, 342, 342, 362, 412, 439, 451, 507, 529, 529, 595, 595, 635, 645, 762]}}, "density_of_states": {"bin_width_cm-1": 40, "percent_of_modes": [10, 12, 5, 6, 6, 8, 7, 4, 8, 5, 5, 4, 3, 4, 3, 2, 8, 1, 0, 0], "percent_imaginary": 0.5}, "mean_frequency_cm-1": null, "zero_point_energy_meV_per_atom": null, "vibrational_entropy_J_per_K_mol_atoms": null, "isochoric_heat_capacity_J_per_K_mol_atoms": null}, "structure": {"cell": {"a": 5.094, "c": 12.707}, "sites": [["Tl", "4b", 0, 0.5, 0.25], ["Al", "4c", 0, 0, 0], ["F", "8f", 0, 0, 0.1394], ["F", "8h", 0.2052, 0.7052, 0]], "relaxed_in": "r²SCAN", "starting_structure": "a calculated one from the Materials Project"}, "ground_state": {"method": "r²SCAN", "program": "our DFT code", "energy_above_hull_meV_per_atom": 0, "magnetic_order": "none"}, "notes_on_the_results": {"notes": ["There are imaginary modes at 2 of the 4 wavevectors that were calculated. The lowest calculated mode is 55i cm⁻¹ at Γ. It has 98% of its kinetic energy on F. F moves furthest. So the crystal would distort at 0 K, unless zero-point motion prevents it. Heat can make such a structure stable, which harmonic phonons can't show.", "The sums over the modes don't count as values, since they need every mode to be real. With every imaginary mode, which is 0.5% of all, taken as a real one of the same size, the sums over the zone give a mean frequency of 290 cm⁻¹, a zero-point energy of 54.0 meV per atom, and at 298 K an entropy of 28.6 and a heat capacity of 20.4 J/(K·mol of atoms)."]}, "run_times": {"this_property": ["Our DFT code, r²SCAN single point, 29 runs: from 8 s (12 atoms, 72 k-points) to 31 s (24 atoms, 36 k-points) on 4 vCPUs (AMD EPYC), summing to 11 min.", "Our DFT code, r²SCAN DFPT permittivity and Born charges with their ground state (12 atoms, 75 k-points, further k-points of its own for the field's response): 9 s on 16 vCPUs (AMD EPYC).", "phonopy, phonon spectrum and thermal properties from given force constants (12 atoms): 4 s on 4 vCPUs (AMD EPYC).", "phonopy, phonon density of states from given force constants (12 atoms): 3 s on 4 vCPUs (AMD EPYC).", "phonopy, phonon dispersion from given force constants (12 atoms): 1 s on 4 vCPUs (AMD EPYC).", "Together these used 47 vCPU-minutes."]}}